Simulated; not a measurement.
{"formula": "Cs5BiO4F2", "space_group": "Amm2", "property": "band gap", "method": {"name": "HSE06, without phonons or spin–orbit coupling, but for the values that name the coupling", "program": "dft", "known_error": "In our tests on 150 semiconductors to which it gave 1 to 4 eV, HSE06 missed the measured gap by 0.3 eV on average, and was up to about 1 eV too narrow in ionic ones."}, "notes": ["The change that spin–orbit coupling makes to the gap is from HSE06 made self-consistent with it."], "values": {"band_gap_eV": 3.73, "gap_type": "direct", "valence_top_at": "Γ", "conduction_bottom_at": "Γ", "least_direct_gap_eV": 3.73, "band_gap_with_spin_orbit_eV": 3.75, "least_direct_gap_with_spin_orbit_eV": 3.75}, "structure": {"cell": {"a": 8.463, "b": 10.796, "c": 6.988}, "sites": [["Cs", "2a", 0, 0, 0], ["Cs", "8f", 0.2594, 0.1801, 0.4988], ["Bi", "2b", 0.5, 0, 0.004], ["O", "4c", 0.3084, 0, 0.1726], ["O", "4e", 0.5, 0.1489, 0.8321], ["F", "4d", 0, 0.2223, 0.7601]], "relaxed_in": "r²SCAN+rVV10", "starting_structure": "a calculated one from the Alexandria database"}, "ground_state": {"method": "r²SCAN+rVV10", "program": "dft", "energy_above_hull_meV_per_atom": 39, "band_gap_eV": 2.55, "band_gap_with_spin_orbit_eV": 2.57, "magnetic_order": "none"}, "run_times": {"this_property": ["HSE06 single point with band energies (12 atoms, 45 k-points, bands at 6 k-points): 18 s on 16 vCPUs (Intel Xeon).", "HSE06 single point (12 atoms, 16 k-points): 11 s on 16 vCPUs (Intel Xeon).", "HSE06+SOC single point (12 atoms, 16 k-points): 69 s on 16 vCPUs (Intel Xeon).", "Together these used 26 vCPU-minutes."]}}